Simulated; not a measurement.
{"material": "amorphous Pb₅₀Bi₃₀Te₂₀ oxide", "nominal_atomic_percent": {"Bi": 12.77, "O": 57.45, "Pb": 21.28, "Te": 8.51}, "how_its_cells_were_made": "The learned potential PET-MAD-S 1.6 cooled 6 melts of about 100 atoms (starting temperature 3900 to 4400 K) at 86 to 96 K/ps, with its pressure corrected to DFT's, to 45% of their starting temperature, and then to 300 K in a few ps. VASP, in r²SCAN+rVV10 without spin, then relaxed each glass's atoms and volume at 0 K. Springs kept the hot anions from pairing. So fast a quench leaves more disorder than a real glass has, and the composition may really crystallise or unmix.", "cell": "Number 6 of 6. One cell's values scatter about the glass's.", "atoms_in_the_cell": {"Bi": 12, "O": 55, "Pb": 21, "Te": 8}, "structure": {"method": "A learned potential's quench, last relaxed in r²SCAN+rVV10 by our DFT code.", "cubic_cell_side_angstrom": 12.416, "positions_angstrom": {"Bi": [[3.78, 1.23, 8.61], [4.45, 0.8, 12.3], [6.98, 9.05, 12.29], [1.93, 8.39, 3.51], [10.06, 8.08, 2.89], [1.36, 8.54, 8.9], [7.35, 5.95, 1.57], [11.74, 5.59, 9.45], [11.97, 5.03, 2.88], [10.05, 7.34, 12.04], [9.76, 1.86, 3.18], [10.01, 3.86, 0.02]], "O": [[3.08, 7.84, 7.9], [10.66, 4.99, 7.72], [11.48, 5.0, 5.06], [3.55, 12.38, 6.93], [1.12, 6.94, 5.36], [5.62, 7.35, 2.58], [0.16, 7.02, 2.68], [3.39, 5.65, 11.63], [11.31, 0.21, 3.91], [2.42, 3.79, 1.12], [6.36, 7.0, 12.31], [0.4, 6.77, 7.95], [3.75, 1.24, 2.24], [6.94, 0.92, 1.18], [1.61, 9.26, 1.32], [3.85, 9.65, 3.05], [6.02, 1.98, 7.83], [1.65, 0.64, 9.04], [11.7, 4.96, 0.45], [6.22, 5.59, 4.62], [6.14, 9.19, 10.24], [9.71, 0.08, 10.69], [8.01, 7.6, 4.06], [5.91, 4.4, 0.91], [11.3, 12.02, 8.36], [2.37, 4.48, 4.67], [10.06, 5.87, 2.65], [2.74, 7.03, 1.98], [5.03, 9.68, 8.01], [5.1, 2.63, 5.1], [9.75, 2.28, 8.02], [8.6, 10.15, 8.67], [3.44, 2.92, 7.22], [9.91, 2.51, 5.18], [3.27, 8.94, 10.29], [2.24, 0.84, 12.29], [7.2, 11.57, 11.49], [11.22, 8.78, 1.02], [10.39, 7.15, 9.66], [8.12, 0.81, 3.85], [3.93, 3.02, 11.16], [12.12, 9.93, 3.68], [8.69, 5.46, 12.22], [8.65, 8.6, 11.07], [1.49, 10.13, 7.53], [4.31, 11.32, 1.08], [8.35, 3.56, 2.91], [10.25, 3.98, 10.36], [4.06, 11.97, 10.56], [9.25, 12.07, 1.04], [9.44, 10.47, 3.72], [8.64, 7.99, 1.25], [7.5, 3.35, 6.2], [1.98, 11.74, 2.9], [3.64, 6.96, 4.72]], "Pb": [[1.92, 11.6, 10.77], [11.41, 6.91, 6.2], [12.33, 10.73, 1.47], [6.26, 2.59, 2.64], [11.18, 1.46, 9.62], [6.61, 11.25, 9.22], [7.61, 11.48, 2.6], [8.26, 8.02, 8.93], [0.75, 12.24, 7.19], [8.63, 4.91, 4.73], [2.92, 2.16, 5.22], [3.52, 10.23, 6.39], [5.62, 5.02, 11.24], [3.91, 5.21, 2.62], [10.46, 10.56, 9.82], [1.57, 1.54, 1.87], [8.34, 1.26, 6.46], [8.72, 4.1, 8.66], [3.93, 8.79, 0.92], [11.59, 3.22, 6.42], [0.86, 7.3, 0.52]], "Te": [[2.44, 4.03, 11.67], [5.61, 3.46, 6.73], [3.85, 11.67, 2.91], [6.15, 7.45, 4.39], [8.29, 0.57, 12.11], [10.94, 10.99, 4.7], [4.62, 8.25, 9.19], [2.59, 5.91, 5.9]]}}, "density": {"method": "The volume that VASP's r²SCAN+rVV10 gave after the learned potential's quench.", "known_error": "It was 4% from the measured density (root mean square) in 45 oxide glasses and dense films.", "g_per_cm3": 7.6}, "thermal_conductivity": {"method": "Calculated by the harmonic theory of Allen and Feldman, in r²SCAN+rVV10 without spin, by our plane-wave PAW DFT code. That relaxed the cell's atoms again at its volume, to 0.003 eV/Å, and found its force constants by perturbation theory, at 500 eV and Γ. They were interpolated to 4×4×4 wavevectors, with the long-ranged forces of the Born charges. A mode's diffusivity sums its couplings to the others by the heat flux, and we gave that sum's delta function a Gaussian's standard deviation of 0.67 meV, which is four spacings of the lower half of the modes. The modes have Bose–Einstein statistics, and the structure is frozen at every temperature. Anharmonicity, the long free paths of sound waves, any electrons' heat and a film's interfaces are left out.", "known_error": "It usually reads low, and it failed its check on films. For about 55 bulk oxide glasses at room temperature, it gave a median 0.8 of the measured value, and 0.65 to 1.1 for eight in ten. About a quarter of those were measured as diffusivities, which we multiplied by our own heat capacities. For 19 oxide and nitride films the median was 0.8 too, but that range was 0.5 to 1.6, and it predicted the changes between one laboratory's films no better than assuming none. In–Zn and In–Ga–Zn oxides read 0.45 to 0.75, and no oxide of Hf or Zr could be checked. Other temperatures are nearly unchecked, and the cold values can be much lower still, as Si₃N₄'s was at 100 K.", "at_300_k_w_per_m_k": 0.326, "along_x_y_and_z_at_300_k_w_per_m_k": [0.365, 0.316, 0.298], "by_temperature_w_per_m_k": {"100 K": 0.193, "150 K": 0.246, "200 K": 0.283, "250 K": 0.309, "300 K": 0.326, "400 K": 0.347, "500 K": 0.358, "600 K": 0.364}}, "dielectric_response": {"method": "Perturbation theory in r²SCAN+rVV10 by our DFT code, on a shifted 2×2×2 mesh, with the ions' part from the harmonic modes at Γ. One soft mode can dominate that part in a cell.", "known_error": "These weren't themselves checked against measurements. In 356 oxide cells both constants were a median 2% above those of a method in VASP, whose static constant erred by about 25% against measured oxides. That one was 1.6 to 1.8 times too high for five of nine films with much La or Zr, and only 0.4 to 0.6 of the four highest measured constants, those of Nb₂O₅, SrTa₂O₆, LaLuO₃ and a bismuth borate.", "electronic_dielectric_constant": 4.8, "static_dielectric_constant": 21.8, "mean_born_charges_e": {"Bi": 3.8, "O": -2.37, "Pb": 2.8, "Te": 3.26}}, "run_times": ["r²SCAN+rVV10 relaxation, perturbation theory with a field and Allen–Feldman sums in our DFT code (96 atoms): 964 s on 16 vCPUs (AMD EPYC)."]}